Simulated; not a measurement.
{"formula": "NaPuF4", "space_group": "P4/mmm", "property": "Bader charges", "method": {"name": "r²SCAN+U (U = 1 eV on Pu), with Bader's analysis of the density", "program": "our DFT code", "known_error": "In our tests on over 100 crystals, our DFT code's and VASP's mean charges of an element differed by 0.01 e in the median, and by about 0.3 e at most, in perchlorates, where our DFT code's match a calculation with all the electrons."}, "notes": ["A Bader charge is not an oxidation state: in a salt it's usually smaller, and in an alloy it also counts how the atoms share the space.", "Our own script averages the atoms' charges, and gives any maximum of the density on a bond between two like atoms of a non-metal or metalloid to those atoms.", "The values leave out spin–orbit coupling.", "The remaining notes are on the crystal's structure and ground state.", "With spin–orbit coupling a gap in r²SCAN+U is usually too narrow, so it needn't be nearer the real one than the gap without.", "r²SCAN+U can choose the wrong magnetic order, or give one to a crystal that really has none."], "caution": "The crystal's structure or ground state is in some doubt; see the notes after the results.", "values": {"mean_charges_e": {"Na": 0.92, "Pu": 2.33, "F": -0.81}, "mean_basin_volumes_Å3": {"Na": 8.3, "Pu": 17.8, "F": 15.0}}, "structure": {"cell": {"a": 3.952, "c": 5.541}, "sites": [["Na", "1a", 0, 0, 0], ["Pu", "1d", 0.5, 0.5, 0.5], ["F", "4i", 0, 0.5, 0.259]], "relaxed_in": "r²SCAN+U (U = 1 eV on Pu)", "starting_structure": "a calculated one from the Alexandria database"}, "ground_state": {"method": "r²SCAN+U", "program": "our DFT code", "energy_above_hull_meV_per_atom": 7, "magnetic_order": "antiferromagnetic"}, "notes_on_the_results": {"notes": ["The remaining notes are on the crystal's structure and ground state.", "The ground state's moments on plutonium are the spins alone, without the orbital moments that spin–orbit coupling brings. The real moments on plutonium, and their order, may be quite different, or they may vanish.", "An order of the f orbitals strains the crystal by up to 1.0% and shifts atoms by up to 0.05 Å, which is averaged out in the structure that is given."]}, "run_times": {"this_property": ["Our DFT code, r²SCAN+U single point with Bader charges (12 atoms, 240 k-points, spin-polarised): 40 s on 16 vCPUs (Intel Xeon)."]}}